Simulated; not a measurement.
{"formula": "SrBi2O6", "space_group": "P-31m", "property": "relaxed structure and ground state", "method": {"name": "PBE+D3", "program": "dft", "in_general": "The crystal is relaxed with density functional theory in a plane-wave PAW code, using PBE+D3, with spin. That is PBE, a GGA functional, with the D3(BJ) correction for dispersion forces. DFT starts from a learned potential's guess (PET-MAD or PET-OMat) where that lies near the starting structure, and from the starting structure too where the guess goes far. A few collinear magnetic orders are tried wherever a moment survives, and the relaxation keeps the starting symmetry unless such an order lowers it. All this is at 0 K, for perfectly ordered crystals, without zero-point energy, spin–orbit coupling or a Hubbard U."}, "values": {"volume_Å3_per_atom": 16.16, "density_g_per_cm3": 6.87, "formation_energy_eV_per_atom": -1.426, "band_gap_eV": 1.23, "least_direct_gap_eV": 1.52, "magnetic_order": "none"}, "structure": {"cell": {"a": 5.614, "c": 5.329}, "sites": [["Sr", "1a", 0, 0, 0], ["Bi", "2d", "1/3", "2/3", 0.5], ["O", "6k", 0.37, 0, 0.2784]], "relaxed_in": "PBE+D3", "starting_structure": "a measured one from the Crystallography Open Database", "before_relaxation": {"space_group": "P-31m", "cell": {"a": 5.541, "c": 5.34}, "sites": [["Sr", "1a", 0, 0, 0], ["Bi", "2d", "1/3", "2/3", 0.5], ["O", "6k", 0.3722, 0, 0.2764]]}}, "measured": ["Measured at an unlisted temperature: a = 5.541 Å and c = 5.340 Å (Kumada et al., Journal of Asian Ceramic Societies 2, 150, 2014; COD 1544910). The relaxed volume is 2.4% larger. In the measured cell, the relaxed fractional coordinates put every atom within 0.02 Å of its measured place."], "notes_on_the_results": {"notes": ["Relaxed SrBi₂O₆: space group P-31m, 9 atoms in the primitive cell, 16.16 Å³ per atom, 6.87 g/cm³", "Neighbours: Sr has 6 O at 2.55 Å [SrO₆ octahedron]. Bi has 6 O at 2.13 Å [BiO₆ octahedron, angles 81 to 95°]. O has 2 Bi at 2.13 Å (99° apart) and 1 Sr at 2.55 Å. The shortest Bi–Bi distance is 3.24 Å.", "Formation energy: −1.426 eV per atom, from fcc Sr (space group Fm-3m), rhombohedral Bi (space group R-3m) and O₂ molecules.", "Magnetism: no moments survive from a start with parallel spins.", "Band gap (PBE+D3): 1.23 eV, indirect, from a point near k = (0.34, 0.33, 0.25) to Γ. The least direct gap is 1.52 eV, at Γ. Here k is in the reciprocal axes of the conventional cell."]}, "run_times": {"this_calculation": ["PBE+D3 single point, 2 runs (9 atoms): 5 s (80 k-points, spin-polarised) and 5 s (7×7×7 k-mesh) on 4 vCPUs (AMD EPYC).", "PBE+D3 relaxation (9 atoms, 80 k-points, 6 steps): 6 s on 4 vCPUs (AMD EPYC).", "PBE+D3 single point with band energies, 2 runs (9 atoms, 80 k-points): 4 s (bands at 15 k-points) and 6 s (bands at 66 k-points) on 4 vCPUs (AMD EPYC).", "s-dftd3, D3 dispersion energies at several volumes (9 atoms): 1 s on 4 vCPUs (AMD EPYC).", "Together these used 1.8 vCPU-minutes."]}}